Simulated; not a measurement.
{"formula": "Ti2Pt2SnSi", "space_group": "Pm", "property": "effective masses", "method": {"name": "r²SCAN without spin–orbit coupling or phonons, as the bare bands' conductivity masses, averaged over each edge's carriers at 300 K", "program": "The DFT code and BoltzTraP2 26.3.1", "known_error": "In our tests against HSE06 with spin–orbit coupling, r²SCAN's mean masses were 8% off for the electrons of 12 semiconductors and 13% off for the holes of nine, which were mostly too light."}, "notes": ["A carrier's mass is the harmonic mean over directions.", "The distance to the next band is the least at one k-point, among the states within 0.1 eV of the edge.", "Spin–orbit coupling on its heavy atoms can change the masses markedly.", "Coordinates of k are in the reciprocal axes of the conventional cell.", "The remaining notes are on the crystal's structure and ground state.", "In an intermetallic compound, boride, carbide or silicide of a transition metal, the gap in r²SCAN can be too wide as well as too narrow.", "With spin–orbit coupling a gap in r²SCAN is usually too narrow, so it needn't be nearer the real one than the gap without."], "caution": "The crystal's structure or ground state is in some doubt; see the notes after the results.", "values": {"electron_mass_mₑ": 0.78, "electron_masses_by_direction_mₑ": {"at 6° from [101]": 0.7, "along b": 0.81, "at 6° from [10−1]": 0.85}, "electron_density_of_states_mass_mₑ": 1.4, "effective_density_of_conduction_states_at_300_K_per_cm3": 4.4e+19, "conduction_bottom_at": "zone-boundary point k = (0, 0.5, 0)", "distance_to_the_next_conduction_band_eV": 0.0, "hole_mass_mₑ": 1.4, "hole_masses_by_direction_mₑ": {"along b": 0.91, "at 11° from the normal to the bc plane": 1.4, "at 11° from c": 2.5}, "hole_density_of_states_mass_mₑ": 3.3, "effective_density_of_valence_states_at_300_K_per_cm3": 1.5e+20, "valence_top_at": "Γ", "distance_to_the_next_valence_band_eV": 0.0}, "structure": {"cell": {"a": 10.441, "b": 4.257, "c": 10.469, "beta": 109.44}, "sites": [["Ti", "1a", 0, 0, 0], ["Ti", "1a", 0.2426, 0, 0.7536], ["Ti", "1a", 0.4903, 0, 0.4848], ["Ti", "1a", 0.751, 0, 0.2467], ["Ti", "1b", 0.1201, 0.5, 0.3632], ["Ti", "1b", 0.3687, 0.5, 0.1199], ["Ti", "1b", 0.627, 0.5, 0.8765], ["Ti", "1b", 0.8658, 0.5, 0.6202], ["Pt", "1a", 0.239, 0, 0.9987], ["Pt", "1a", 0.4962, 0, 0.7466], ["Pt", "1a", 0.7326, 0, 0.4838], ["Pt", "1a", 0.9999, 0, 0.2391], ["Pt", "1b", 0.1178, 0.5, 0.6361], ["Pt", "1b", 0.3673, 0.5, 0.357], ["Pt", "1b", 0.635, 0.5, 0.1321], ["Pt", "1b", 0.882, 0.5, 0.8826], ["Sn", "1a", 0.4977, 0, -0.0001], ["Sn", "1a", 0.7478, 0, 0.7452], ["Sn", "1a", 0.9951, 0, 0.4955], ["Sn", "1b", 0.3669, 0.5, 0.6165], ["Si", "1a", 0.2455, 0, 0.243], ["Si", "1b", 0.1203, 0.5, 0.8757], ["Si", "1b", 0.619, 0.5, 0.3671], ["Si", "1b", 0.875, 0.5, 0.1223]], "relaxed_in": "r²SCAN", "starting_structure": "a calculated one from the Open Quantum Materials Database"}, "ground_state": {"method": "r²SCAN", "program": "dft", "energy_above_hull_meV_per_atom": 27, "magnetic_order": "none"}, "notes_on_the_results": {"notes": ["The conduction band comes within 0.02 eV of its bottom at Γ too.", "The remaining notes are on the crystal's structure and ground state.", "The ground state's band edges weren't searched for again with spin–orbit coupling, so its gap with that may be too wide."]}, "run_times": {"this_property": ["r²SCAN single point with band energies, 6 runs (24 atoms, 24 k-points): from 24 s (bands at 39 k-points) to 4.4 min (bands at 320 k-points) on 16 vCPUs, summing to 16 min.", "r²SCAN single point with band energies (24 atoms, 24 k-points, bands at 1 k-point): 16 s on 4 vCPUs (AMD EPYC).", "BoltzTraP2, band interpolation and Boltzmann transport (24 atoms, 17 bands, 729 irreducible k-points): 25 s on 4 vCPUs (Intel Xeon).", "Together these used 4.3 vCPU-hours."]}}